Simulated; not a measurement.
{"formula": "MgRhSi", "space_group": "Pnma", "property": "Bader charges", "method": {"name": "r²SCAN, with Bader's analysis of the density", "program": "our DFT code", "known_error": "In our tests on over 100 crystals, our DFT code's and VASP's mean charges of an element differed by 0.01 e in the median, and by about 0.3 e at most, in perchlorates, where our DFT code's match a calculation with all the electrons."}, "notes": ["A Bader charge is not an oxidation state: in a salt it's usually smaller, and in an alloy it also counts how the atoms share the space.", "Our own script averages the atoms' charges, and gives any maximum of the density on a bond between two like atoms of a non-metal or metalloid to those atoms.", "Electrons between the atoms, as in an electride, count as an atom's unless the density has a maximum there."], "values": {"mean_charges_e": {"Mg": 1.63, "Rh": -1.62, "Si": -0.01}, "mean_basin_volumes_Å3": {"Mg": 5.7, "Rh": 23.3, "Si": 16.9}}, "structure": {"cell": {"a": 6.574, "b": 4.004, "c": 6.98}, "sites": [["Mg", "4c", 0.0083, 0.25, 0.1738], ["Rh", "4c", 0.1553, 0.25, 0.5521], ["Si", "4c", 0.2951, 0.25, 0.8735]], "relaxed_in": "r²SCAN", "starting_structure": "a calculated one from the Open Quantum Materials Database"}, "ground_state": {"method": "r²SCAN", "program": "our DFT code", "energy_above_hull_meV_per_atom": 0, "magnetic_order": "none"}, "run_times": {"this_property": ["Our DFT code, r²SCAN single point with Bader charges (12 atoms, 504 k-points): 15 s on 16 vCPUs (AMD EPYC)."]}}